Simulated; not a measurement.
{"title": "First ligand exchange, on hydroxylated α-Al₂O₃(0001), with 15.3 bridging OH per nm²: SiH₄ binds at O–H and loses H as H₂", "sort": "first ligand exchange", "process": "Steps of this sort occur in a precursor's half-cycle of atomic layer deposition. These molecules and this surface are one of many combinations that were calculated for comparison, and need not be a working process.", "equation": "O–H* + SiH₄ → O–SiH₃* + H₂", "notation": "A star marks what is bound to the surface.", "surface": "hydroxylated α-Al₂O₃(0001), with 15.3 bridging OH per nm²", "molecules": ["SiH₄, silane", "H₂, hydrogen"], "series": [{"series": "on several surfaces: SiH₄ binds at X–H and loses H as H₂", "what_changes": "the surface", "here": "hydroxylated α-Al₂O₃(0001), with 15.3 bridging OH per nm²"}, {"series": "on hydroxylated α-Al₂O₃(0001), with 15.3 bridging OH per nm²: MH₄ binds at O–H and loses H as H₂", "what_changes": "the central atom M", "here": "Si"}, {"series": "on hydroxylated α-Al₂O₃(0001), with 15.3 bridging OH per nm²: SiL₄ binds at O–H and loses L as HL", "what_changes": "the ligand L", "here": "H"}, {"series": "on hydroxylated α-Al₂O₃(0001), with 15.3 bridging OH per nm²: a precursor of Si binds at O–H and loses H as H₂", "what_changes": "the rest of the precursor", "here": "SiH₄"}], "method": {"slab": "The slab was cut from the bulk crystal, with 4 Al–O₃–Al layers, of which the lowest is held. Each outer Al was replaced by three H. Its back is bare and relaxed. The cell has r²SCAN+rVV10's own lattice constants. For this record DFT relaxed all but the 35 held atoms of the slab's 154 (Al₄₉H₂₁O₈₄), in a periodic cell of 12.58 by 12.58 Å at 120° (1.37 nm²) that is 25 Å high.", "dft": "Plane-wave PAW DFT in our DFT code, with a cutoff of 540 eV (around which the plane waves fade out), the Γ point alone, Gaussian smearing of 0.01 eV and a dipole correction. Each gas is one molecule in a box, at the same cutoff. Structures were converged on r²SCAN+rVV10's own forces, to 0.03 eV/Å unless a doubt says otherwise, by our optimiser, in which a learned potential only chooses the next point. Each energy is then a single point with a search for lower electronic states, magnetic ones included. The values in HSE06-D3(BJ), rev-vdW-DF2, RPBE and ωB97M-V are such single points on r²SCAN+rVV10's structures, and not those methods' own minima or saddles. RPBE has no dispersion term, so can put a state that dispersion binds, as it does a large adsorbed molecule, far too high.", "search": "Paths were searched with the potential PET-MAD (PET-MAD-S 1.6, learned from r²SCAN without spin), with D3(BJ) added. From 18 choices of reacting atoms it relaxed 103 poses with the bonds half made, tried to climb from 16 of them to saddles, and drove the bonds from 10 other starts, and found 20 paths, repeats included. The choices were of these sorts: at an OH bonded to two Al, with that group's own hydrogen; at an OH bonded to two Al, with the proton of a neighbour, an OH bonded to two Al. A second learned potential relaxed 200 poses of the adsorbed gas. 3 of the lowest paths were then tried in DFT. The record gives one that runs downhill from the gas if there is one, and otherwise the lowest, preferring those without side reactions. Each saddle has a negative curvature in DFT, and was followed down on both sides. A lower path, or another reaction altogether, may exist. Any barrier between the gas and the path's start wasn't searched for in DFT.", "zero_point_terms": "They are harmonic, from the vibrations of 13 atoms at and around the reacting bonds, with all the others held. Each is for r²SCAN+rVV10's own states, and needn't suit a method whose value is between others.", "warnings": "The optimiser's points go through the program's interface for dynamics, which can warn of a trajectory's energy whenever the search jumps to an unrelated structure. A real change of electronic state at a given structure shows against its single point, and is then listed as a doubt."}, "known_errors": ["This sort of step missed our check against measurements. Against 4 measured apparent activation energies, of silanes with silica's OH and of water with Al–CH₃, with zero-point terms added, r²SCAN+rVV10 was off by 0.27 eV on average (31% of their mean size), and too low in 2. On the same structures the error was 0.26 eV (30%) in HSE06-D3(BJ), 0.28 eV (33%) in rev-vdW-DF2, 0.48 eV (56%) in RPBE. Of 5 differences over 0.3 eV between those cases, r²SCAN+rVV10 had the right sign in 3, and was off by 0.45 eV (55%) on average. One reference was measured in supercritical CO₂, and one is our slope through two measured rates. No barrier of a metal precursor, or on a nitride, was checked. As a rough test of energies, one molecule's ligand exchanges in r²SCAN+rVV10 released this share of a whole cycle's measured heat, which includes the film's condensation: 72% for Al₂O₃.", "In 97 random steps of this kind, searched with one potential, a second search with twice the tries found a path more than 0.1 eV lower, or one with no barrier, in 16, where barriers averaged 0.9 eV. Three slower ones hadn't ended, and neither search can find a mechanism that wasn't among its routes.", "On our structures, mostly of non-metals, VASP's single points repeated 133 of r²SCAN+rVV10's barriers to 0.008 eV on average (1% of their mean size), and 159 reaction energies to 0.012 eV (1%). A finer k-mesh moved such values by under 0.01 eV on average (under 1%), and by 0.17 eV at most.", "Energies are electronic ones, extrapolated to no smearing, with no zero-point, thermal or entropy terms and no spin–orbit coupling. They hold for this slab and coverage, and the slab's size wasn't varied for this case."], "reacting_bonds": {"site_and_mechanism": "at an OH bonded to two Al, with the proton of a neighbour, an OH bonded to two Al", "bonds_to_form": ["H144–H156", "Si155–O128"], "bonds_to_break": ["O124–H144", "Si155–H156"], "pairs_that_the_search_drew_together": ["H151–O124"], "bonds_free_to_break_or_stay": ["O128–H151"]}, "outcome": "One saddle was found on the path.", "values": [{"quantity": "barrier", "definition": "The energy of the saddle less that of the path's start.", "eV": {"r²SCAN+rVV10": 1.29, "HSE06-D3(BJ)": 1.29, "rev-vdW-DF2": 1.27, "RPBE": 1.61, "ωB97M-V": 1.49}, "agreement": "The slab's 4 methods with dispersion span 0.22 eV, or 17% of r²SCAN+rVV10's value.", "zero_point_term_to_add_eV": {"r²SCAN+rVV10": -0.1}}, {"quantity": "saddle's energy from the gas", "definition": "The energy of the saddle less that of the reactants apart. It's negative where the saddle lies below the gas's level.", "eV": {"r²SCAN+rVV10": 0.99, "HSE06-D3(BJ)": 0.92, "rev-vdW-DF2": 1.0, "RPBE": 1.74, "ωB97M-V": 1.16}, "agreement": "The slab's 4 methods with dispersion agree on the sign, and span 0.24 eV, or 24% of r²SCAN+rVV10's value. RPBE, without dispersion, has the same sign as r²SCAN+rVV10.", "zero_point_term_to_add_eV": {"r²SCAN+rVV10": -0.05}}, {"quantity": "reverse barrier", "definition": "The energy of the saddle less that of the path's end.", "eV": {"r²SCAN+rVV10": 1.88, "HSE06-D3(BJ)": 1.83, "rev-vdW-DF2": 1.81, "RPBE": 1.87, "ωB97M-V": 2.06}, "agreement": "The slab's 4 methods with dispersion span 0.25 eV, or 13% of r²SCAN+rVV10's value.", "zero_point_term_to_add_eV": {"r²SCAN+rVV10": 0.01}}, {"quantity": "largest rise", "definition": "Each method's own largest rise from one state to a later one, between the reactants and the products, among the states that it calculated. In r²SCAN+rVV10 it's from the path's start to the saddle.", "eV": {"r²SCAN+rVV10": 1.29, "HSE06-D3(BJ)": 1.29, "rev-vdW-DF2": 1.27, "RPBE": 1.74, "ωB97M-V": 1.49}, "agreement": "The slab's 4 methods with dispersion span 0.22 eV, or 17% of r²SCAN+rVV10's value.", "zero_point_term_to_add_eV": {"r²SCAN+rVV10": -0.1}}, {"quantity": "adsorption energy", "definition": "The energy of the path's start less that of the reactants apart. It's negative where the gas binds, before it reacts. Only places near the reacting sites were searched.", "eV": {"r²SCAN+rVV10": -0.3, "HSE06-D3(BJ)": -0.37, "rev-vdW-DF2": -0.27, "RPBE": 0.12, "ωB97M-V": -0.33}, "agreement": "The slab's 4 methods with dispersion agree on the sign, and span 0.10 eV, or 33% of r²SCAN+rVV10's value. RPBE, without dispersion, has the opposite sign to r²SCAN+rVV10.", "zero_point_term_to_add_eV": {"r²SCAN+rVV10": 0.05}}, {"quantity": "reaction energy", "definition": "The energy of the products apart less that of the reactants apart. It's negative where the step releases energy. The surface after was relaxed from this path's end, and may not be in its lowest form.", "eV": {"r²SCAN+rVV10": -0.8, "HSE06-D3(BJ)": -0.8, "rev-vdW-DF2": -0.72, "RPBE": -0.16, "ωB97M-V": -0.8}, "agreement": "The slab's 4 methods with dispersion agree on the sign, and span 0.08 eV, or 10% of r²SCAN+rVV10's value. RPBE, without dispersion, has the same sign as r²SCAN+rVV10.", "zero_point_term_to_add_eV": {"r²SCAN+rVV10": -0.14}}, {"quantity": "reaction energy to the lowest product found", "definition": "The same equation's energy, to the lowest product of a separate search over sites and conformers, which a learned potential proposed and DFT relaxed. No path to that product was calculated. This case's series take this value. Its route or site, before it relaxed: at an OH bonded to two Al, with that group's own hydrogen. In it O114 is bonded to Si155, Al110 and Al100; Si155 is bonded to H158, H157, H159 and O114.", "eV": {"r²SCAN+rVV10": -1.0, "HSE06-D3(BJ)": -1.0, "rev-vdW-DF2": -0.94, "RPBE": -0.38, "ωB97M-V": -1.0}, "agreement": "The slab's 4 methods with dispersion agree on the sign, and span 0.06 eV, or 6% of r²SCAN+rVV10's value. RPBE, without dispersion, has the same sign as r²SCAN+rVV10."}, {"quantity": "reaction energy before anything leaves", "definition": "The energy of the path's end less that of the reactants apart.", "eV": {"r²SCAN+rVV10": -0.89, "HSE06-D3(BJ)": -0.91, "rev-vdW-DF2": -0.81, "RPBE": -0.13, "ωB97M-V": -0.9}, "agreement": "The slab's 4 methods with dispersion agree on the sign, and span 0.10 eV, or 11% of r²SCAN+rVV10's value. RPBE, without dispersion, has the same sign as r²SCAN+rVV10.", "zero_point_term_to_add_eV": {"r²SCAN+rVV10": -0.06}}, {"quantity": "desorption energy of what leaves", "definition": "The energy of the products apart less that of the path's end. It includes the surface's relaxation afterwards, and no barrier to it was searched for.", "eV": {"r²SCAN+rVV10": 0.09, "HSE06-D3(BJ)": 0.11, "rev-vdW-DF2": 0.09, "RPBE": -0.02, "ωB97M-V": 0.1}, "agreement": "The slab's 4 methods with dispersion agree on the sign, and span 0.02 eV.", "zero_point_term_to_add_eV": {"r²SCAN+rVV10": -0.08}}], "rate_constants": {"about": "log₁₀ of rates in s⁻¹ over one saddle at one site, by harmonic transition-state theory. Each takes its method's energies, and r²SCAN+rVV10's quantum vibrations of the atoms that the zero-point terms cover, with those under 50 cm⁻¹ raised to that. The spread is that of the methods with dispersion. It isn't the whole error, since tunnelling, other paths, anharmonic motion and the other atoms' entropy are left out. None is given where a barrier is too low for the theory, or from a molecule that the method binds by under 3kT. They haven't been checked against measurements, and aren't rates of growth or etching.", "tables": [{"of": "From the gas over the saddle. It's for a free site and an ideal gas at 1 Torr, and holds while adsorbed molecules mostly desorb again. None is given where they would mostly fill the site.", "rates": [{"celsius": 100, "log10_per_second": {"r²SCAN+rVV10": -10.9, "HSE06-D3(BJ)": -10.0, "rev-vdW-DF2": -11.0, "RPBE": -21.0, "ωB97M-V": -13.1}, "spread_in_decades": 3.1}, {"celsius": 200, "log10_per_second": {"r²SCAN+rVV10": -8.2, "HSE06-D3(BJ)": -7.5, "rev-vdW-DF2": -8.3, "RPBE": -16.2, "ωB97M-V": -10.0}, "spread_in_decades": 2.5}, {"celsius": 300, "log10_per_second": {"r²SCAN+rVV10": -6.5, "HSE06-D3(BJ)": -5.9, "rev-vdW-DF2": -6.5, "RPBE": -13.0, "ωB97M-V": -7.9}, "spread_in_decades": 2.0}, {"celsius": 400, "log10_per_second": {"r²SCAN+rVV10": -5.2, "HSE06-D3(BJ)": -4.7, "rev-vdW-DF2": -5.3, "RPBE": -10.8, "ωB97M-V": -6.4}, "spread_in_decades": 1.7}]}, {"of": "From the path's start over the saddle. The molecule can desorb instead, so this doesn't rank gases by how readily they react.", "rates": [{"celsius": 100, "log10_per_second": {"r²SCAN+rVV10": -5.2, "HSE06-D3(BJ)": -5.2, "rev-vdW-DF2": -4.9, "RPBE": null, "ωB97M-V": -7.8}, "spread_in_decades": 2.9}, {"celsius": 200, "log10_per_second": {"r²SCAN+rVV10": -1.9, "HSE06-D3(BJ)": -1.9, "rev-vdW-DF2": -1.7, "RPBE": null, "ωB97M-V": -4.0}, "spread_in_decades": 2.3}, {"celsius": 300, "log10_per_second": {"r²SCAN+rVV10": 0.3, "HSE06-D3(BJ)": 0.3, "rev-vdW-DF2": 0.4, "RPBE": null, "ωB97M-V": -1.5}, "spread_in_decades": 1.9}, {"celsius": 400, "log10_per_second": {"r²SCAN+rVV10": 1.8, "HSE06-D3(BJ)": 1.8, "rev-vdW-DF2": 1.9, "RPBE": null, "ωB97M-V": 0.3}, "spread_in_decades": 1.6}]}]}, "states": {"about": "All of these are r²SCAN+rVV10's, unless a key names another method. An atom's number is its place in the cell, and a bonded neighbour is any atom within about 1.3 times the sum of the covalent radii, which at a saddle can be a mere contact. Energies count from the surface before the step, with any arriving gas far away. An imaginary wavenumber is from DFT's curvature along a direction that the optimiser's model gave, so its size is a lower limit. Stiff vibrations are the harmonic ones above 1300 cm⁻¹, of the atoms around the reacting bonds alone. A slab's gap and edges are those of the whole thin slab at its k-points, surface states and underside included, so they aren't the material's own. Where a molecule has no bound empty level, its LUMO is a state of its box. The dipole is the whole cell's, and is positive where its positive end is on top.", "in_order": [{"state": "the surface before the step", "is": "a minimum", "lengths_Å": {"O124–H144": 0.96, "H151–O124": 2.08, "O128–H151": 0.97}, "stiff_vibrations_per_cm": [3614, 3893], "bonded_neighbours_Å": {"O124": "H144 0.96, Al110 1.82, Al103 1.93", "O128": "H151 0.97, Al109 1.82, Al100 1.93", "H144": "O124 0.96", "H151": "O128 0.97"}, "bader_charges_e": {"O124": -1.44, "O128": -1.5, "H144": 0.57, "H151": 0.62}, "gap_eV": {"r²SCAN+rVV10": 5.0, "HSE06-D3(BJ)": 5.69}, "band_edges_from_the_vacuum_eV": {"r²SCAN+rVV10": {"highest_filled": -5.57, "lowest_empty": -0.57}, "HSE06-D3(BJ)": {"highest_filled": -6.32, "lowest_empty": -0.63}}, "dipole_e_Å": 0.84}, {"state": "the arriving gas", "is": "a molecule of SiH₄", "lengths_Å": {"Si155–H156": 1.48}, "stiff_vibrations_per_cm": [2237, 2242, 2242, 2244], "bonded_neighbours_Å": {"Si155": "H156 1.48, H158 1.48, H157 1.48, H159 1.48", "H156": "Si155 1.48"}, "bader_charges_e": {"Si155": 2.77, "H156": -0.69}, "homo_lumo_gap_eV": {"r²SCAN+rVV10": 8.81, "HSE06-D3(BJ)": 9.02}}, {"state": "the path's start", "is": "a minimum", "energy_eV": -0.3, "lengths_Å": {"H144–H156": 2.49, "Si155–O128": 2.97, "O124–H144": 0.96, "Si155–H156": 1.48, "H151–O124": 2.07, "O128–H151": 0.97}, "stiff_vibrations_per_cm": [2210, 2237, 2243, 2249, 3591, 3893], "bonded_neighbours_Å": {"O124": "H144 0.96, Al110 1.82, Al103 1.93", "O128": "H151 0.97, Al109 1.82, Al100 1.93", "H144": "O124 0.96", "H151": "O128 0.97", "Si155": "H157 1.48, H156 1.48, H158 1.48, H159 1.49", "H156": "Si155 1.48"}, "bader_charges_e": {"O124": -1.44, "O128": -1.5, "H144": 0.57, "H151": 0.62, "Si155": 2.78, "H156": -0.69, "sum over the atoms from the gas": 0.01}, "gap_eV": {"r²SCAN+rVV10": 4.96, "HSE06-D3(BJ)": 5.64}, "dipole_e_Å": 0.75}, {"state": "the saddle", "is": "a saddle", "energy_eV": 0.99, "lengths_Å": {"H144–H156": 2.21, "Si155–O128": 1.79, "O124–H144": 0.97, "Si155–H156": 1.59, "H151–O124": 1.19, "O128–H151": 1.33}, "angles_deg": {"O124–H144–H156": 103, "Si155–H156–H144": 106, "H156–Si155–O128": 87, "H151–O128–Si155": 101}, "imaginary_wavenumber_per_cm": 776, "stiff_vibrations_per_cm": [1336, 1680, 1686, 1817, 2038, 2066, 3771], "bonded_neighbours_Å": {"O124": "H144 0.97, H151 1.19, Al110 1.91, Al103 2.16", "O128": "Si155 1.79, Al109 1.90, Al100 2.09", "H144": "O124 0.97", "H151": "O124 1.19", "Si155": "H159 1.51, H158 1.51, H157 1.55, H156 1.59, O128 1.79", "H156": "Si155 1.59"}, "bader_charges_e": {"O124": -1.37, "O128": -1.62, "H144": 0.61, "H151": 0.64, "Si155": 2.92, "H156": -0.71}, "gap_eV": {"r²SCAN+rVV10": 4.06, "HSE06-D3(BJ)": 4.54}, "dipole_e_Å": 0.16}, {"state": "the path's end", "is": "a minimum", "energy_eV": -0.89, "lengths_Å": {"H144–H156": 0.75, "Si155–O128": 1.62, "O124–H144": 3.45, "Si155–H156": 3.85, "H151–O124": 0.97, "O128–H151": 2.3}, "stiff_vibrations_per_cm": [2135, 2177, 2236, 3687, 4333], "bonded_neighbours_Å": {"O124": "H151 0.97, Al110 1.81, Al103 1.90", "O128": "Si155 1.62, Al109 1.84, Al100 1.99", "H144": "H156 0.75", "H151": "O124 0.97", "Si155": "H159 1.48, H157 1.49, H158 1.50, O128 1.62", "H156": "H144 0.75"}, "bader_charges_e": {"O124": -1.49, "O128": -1.7, "H144": 0.03, "H151": 0.61, "Si155": 2.96, "H156": -0.04}, "gap_eV": {"r²SCAN+rVV10": 5.22, "HSE06-D3(BJ)": 5.9}, "dipole_e_Å": 0.65}, {"state": "the surface after the step", "is": "a minimum", "lengths_Å": {"Si155–O128": 1.62, "H151–O124": 0.97, "O128–H151": 2.3}, "stiff_vibrations_per_cm": [2125, 2177, 2237, 3689], "bonded_neighbours_Å": {"O124": "H151 0.97, Al110 1.81, Al103 1.90", "O128": "Si155 1.62, Al109 1.84, Al100 1.99", "H151": "O124 0.97", "Si155": "H159 1.48, H157 1.49, H158 1.50, O128 1.62"}, "bader_charges_e": {"O124": -1.49, "O128": -1.7, "H151": 0.61, "Si155": 2.96}, "gap_eV": {"r²SCAN+rVV10": 5.14, "HSE06-D3(BJ)": 5.83}, "band_edges_from_the_vacuum_eV": {"r²SCAN+rVV10": {"highest_filled": -5.8, "lowest_empty": -0.66}, "HSE06-D3(BJ)": {"highest_filled": -6.55, "lowest_empty": -0.72}}, "dipole_e_Å": 0.66}, {"state": "the leaving gas", "is": "a molecule of H₂", "lengths_Å": {"H144–H156": 0.74}, "stiff_vibrations_per_cm": [4428], "bonded_neighbours_Å": {"H144": "H156 0.74", "H156": "H144 0.74"}, "bader_charges_e": {"H144": 0.0, "H156": 0.0}, "homo_lumo_gap_eV": {"r²SCAN+rVV10": 10.91, "HSE06-D3(BJ)": 11.49}}]}, "structures": {"about": "Positions in Å of the reacting groups and the atoms that hold them, with the vacuum along +z. The slab is periodic in its plane, so two bonded atoms may be printed a cell apart. The minima and saddles are r²SCAN+rVV10's.", "the path's start": "Al100 1.79 5.19 11.39; Al103 5.39 8.30 11.39; Al109 3.57 3.13 11.72; Al110 2.67 7.80 11.72; O124 4.22 7.32 12.56; O128 3.18 4.65 12.63; H144 4.39 7.56 13.47; H151 3.93 5.27 12.63; Si155 3.15 4.62 15.60; H156 3.32 6.01 15.12; H157 4.27 3.76 15.16; H158 1.85 4.07 15.17; H159 3.16 4.65 17.08", "the saddle": "Al100 1.74 5.21 11.39; Al103 5.43 8.28 11.33; Al109 3.59 3.17 11.74; Al110 2.62 7.80 11.68; O124 4.14 7.09 12.59; O128 3.27 4.76 12.74; H144 4.25 7.32 13.52; H151 3.89 5.93 12.60; Si155 3.18 4.64 14.53; H156 2.67 6.14 14.52; H157 3.70 3.18 14.46; H158 1.90 4.21 15.22; H159 4.32 5.06 15.43", "the path's end": "Al100 1.77 5.18 11.40; Al103 5.39 8.30 11.40; Al109 3.58 3.11 11.71; Al110 2.71 7.78 11.73; O124 4.24 7.38 12.60; O128 3.17 4.60 12.70; H144 1.88 8.30 14.94; H151 4.52 6.46 12.66; Si155 3.27 4.66 14.31; H156 1.62 7.92 15.52; H157 3.61 3.33 14.90; H158 1.96 5.06 14.91; H159 4.27 5.64 14.81"}, "run_times": ["search for the step's paths with the learned potential PET-MAD and D3(BJ) (159 atoms): 1,422 s on 16 vCPUs (AMD EPYC).", "first guesses at the step's saddles with the learned potential PET-MAD and D3(BJ) (159 atoms): 534 s on 16 vCPUs (AMD EPYC).", "relaxations with a learned potential, and not DFT, 2 runs (157 to 159 atoms): 16 to 42 s each on one shared H100.", "checks of the proposed structures with the learned potential PET-MAD and D3(BJ), 2 runs (159 atoms): 30 to 42 s each on 8 vCPUs (Intel Xeon).", "r²SCAN+rVV10 relaxation in our DFT code, with the learned potential PET-MAD choosing the steps, 10 runs (154 to 159 atoms): 34 to 109 s each on 16 vCPUs (AMD EPYC, Intel Xeon).", "r²SCAN+rVV10 single point in our DFT code, with a search for lower electronic states, 13 runs (154 to 159 atoms): 46 to 118 s each on 16 vCPUs (AMD EPYC, Intel Xeon).", "r²SCAN+rVV10 relaxation of a molecule in our DFT code, with the learned potential PET-MAD choosing the steps, 2 runs (2 to 5 atoms): 11 to 18 s each on 8 vCPUs (AMD EPYC).", "r²SCAN+rVV10 single point of a molecule in our DFT code, with a search for lower electronic states, 2 runs (2 to 5 atoms): 14 to 25 s each on 8 vCPUs (AMD EPYC).", "r²SCAN+rVV10 search for saddles and their ends in our DFT code, with the learned potential PET-MAD choosing the steps (159 atoms): 563 s on 16 vCPUs (AMD EPYC).", "search for the lowest product with the learned potential PET-MAD and D3(BJ) (159 atoms): 563 s on 16 vCPUs (AMD EPYC).", "relaxations with the learned potential PET-MAD and D3(BJ) (157 atoms): 126 s on 16 vCPUs (Intel Xeon).", "rev-vdW-DF2 single point in our DFT code, with a search for lower electronic states, 2 runs (154 to 157 atoms): 30 to 70 s each on 16 vCPUs (AMD EPYC).", "RPBE single point in our DFT code, with a search for lower electronic states, 2 runs (154 to 157 atoms): 27 to 55 s each on 16 vCPUs (AMD EPYC, Intel Xeon).", "HSE06-D3(BJ) single point in our DFT code, with a search for lower electronic states (157 atoms): 14 s on one H200.", "ωB97M-V single point in our DFT code, with a search for lower electronic states, 2 runs (154 to 157 atoms): 21 s each on one H200.", "rev-vdW-DF2 single point of a molecule in our DFT code, with a search for lower electronic states, 2 runs (2 to 5 atoms): 10 to 14 s each on 8 vCPUs (AMD EPYC).", "RPBE single point of a molecule in our DFT code, with a search for lower electronic states, 2 runs (2 to 5 atoms): 6 to 8 s each on 8 vCPUs (AMD EPYC).", "HSE06-D3(BJ) single point of a molecule in our DFT code, with a search for lower electronic states, 2 runs (2 to 5 atoms): 10 to 15 s each on 8 vCPUs (AMD EPYC).", "ωB97M-V single point of a molecule in our DFT code, with a search for lower electronic states, 2 runs (2 to 5 atoms): 28 to 38 s each on 8 vCPUs (AMD EPYC).", "HSE06-D3(BJ) single point in our DFT code, with a search for lower electronic states (154 atoms): 18 s on one H100.", "rev-vdW-DF2 single points on 4 structures in our DFT code, with a search for lower electronic states (159 atoms): 292 s on 16 vCPUs (Intel Xeon).", "RPBE single points on 4 structures in our DFT code, with a search for lower electronic states (159 atoms): 93 s on 16 vCPUs (AMD EPYC).", "HSE06-D3(BJ) single points on 4 structures in our DFT code, with a search for lower electronic states (159 atoms): 62 s on one H100.", "ωB97M-V single points on 4 structures in our DFT code, with a search for lower electronic states (159 atoms): 97 s on one H100.", "r²SCAN+rVV10 force constants by finite differences in our DFT code, 5 runs (154 to 159 atoms): 337 to 716 s each on 16 vCPUs (AMD EPYC, Intel Xeon).", "r²SCAN+rVV10 force constants by finite differences in our DFT code, 2 runs (2 to 5 atoms): 22 to 65 s each on 8 vCPUs (AMD EPYC)."]}